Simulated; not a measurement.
{"formula": "Ag3FeCl2F6", "space_group": "C2/m", "property": "band gap", "method": {"name": "HSE06, without phonons or spin–orbit coupling", "program": "dft", "known_error": "In our tests on 44 magnetic insulators of 3d metals, HSE06 missed the measured gap, mostly an edge of absorption, by 0.7 eV on average, and was usually too wide."}, "notes": ["The least direct gap is taken within one spin.", "HSE06's band edges were sought on its k-mesh, at points where the ground state's bands lie at or near their edges, and where its own levels pointed to a narrower gap. So a place that symmetry doesn't fix is usually taken from those bands, and is only rough.", "HSE06 can hold up moments and open a false gap in a compound that is really a metal, as many with one d electron or a mixed valence are.", "Coordinates of k are in the reciprocal axes of the conventional cell.", "The remaining notes are on the crystal's structure and ground state.", "r²SCAN+U can choose the wrong magnetic order, or give one to a crystal that really has none."], "caution": "The crystal's structure or ground state is in some doubt; see the notes after the results.", "values": {"band_gap_eV": 0.51, "gap_type": "indirect", "valence_top_at": "near k = (0, 0.2, 0.5)", "conduction_bottom_at": "zone-boundary point k = (1, 0, 0)", "least_direct_gap_eV": 0.69, "least_direct_gap_at": "near k = (0.3, 0.28, −0.44)", "sizes_of_the_largest_moments_within_atomic_spheres_μB": {"Fe": 4.06, "Ag": 0.46, "Cl": 0.24}}, "structure": {"cell": {"a": 11.95, "b": 6.465, "c": 5.017, "beta": 94.7}, "sites": [["Ag", "2a", 0, 0, 0], ["Ag", "4f", 0.25, 0.25, 0.5], ["Fe", "2d", 0, 0.5, 0.5], ["Cl", "4i", 0.1846, 0, 0.8146], ["F", "4i", 0.3678, 0, 0.2668], ["F", "8j", 0.0744, 0.2783, 0.3042]], "relaxed_in": "r²SCAN+U (U = 2.5 eV on Fe)", "starting_structure": "a calculated one from the Alexandria database"}, "ground_state": {"method": "r²SCAN+U", "program": "dft", "energy_above_hull_meV_per_atom": 57, "band_gap_eV": 0.0, "magnetic_order": "ferrimagnetic", "kind_of_order_is_decided_in_this_method": false}, "notes_on_the_results": {"notes": ["Both edges belong to the majority spin.", "The structure was relaxed as a metal's, since r²SCAN+U leaves it no gap.", "The remaining notes are on the crystal's structure and ground state.", "The magnetic order is undecided, since the runs disagree on how the lowest states rank.", "The crystal comes out as a metal with its U, which suits insulators: a U favours moments, and an order of charges or orbitals that would open a gap can be missed."]}, "run_times": {"this_property": ["HSE06 single point with band energies, 5 runs (12 atoms, 90 k-points, spin-polarised): from 43 s (bands at 15 k-points) to 2.3 min (bands at 12 k-points) on 16 vCPUs, summing to 7.8 min.", "PBEsol+U single point, 2 runs (12 atoms, 18 k-points, spin-polarised): 8 s each on 4 vCPUs (Intel Xeon).", "PBEsol+U search for the lowest filling of the orbitals (12 atoms, 18 k-points, spin-polarised, light settings): 11 s on 4 vCPUs (Intel Xeon).", "Together these used 2.1 vCPU-hours."]}}